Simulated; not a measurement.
{"formula": "C12H16CoN2O8", "space_group": "Imm2", "property": "surface energy and band edges", "of": {"face": "(1 2 1)", "terminations": ["H, with H at 0.22 Å, 2 C (out of CoC2H) at 0.97 Å, H at 1.37 Å, HO at 1.83 Å, C at 1.94 Å, C at 2.04 Å, C2HN at 2.19 Å, CHO (out of CH2O) at 2.74 Å, CH at 2.93 Å, CHO at 3.06 Å, CH (out of CH2) at 3.27 Å and N at 3.61 Å beneath it as cut", "H (out of CH2), with H (out of CH2O) at 0.63 Å, O at 0.74 Å, O at 1.65 Å, H2O at 1.81 Å, CoH (out of CoC2H) at 2.39 Å, CO at 2.59 Å, H at 2.76 Å, O at 2.91 Å, H at 3.22 Å and C at 3.43 Å beneath it as cut"]}, "method": {"name": "r²SCAN+rVV10 on a slab", "program": "dft"}, "notes": ["The cut isn't flat, but goes round some atoms.", "The cut breaks 1.1 N–Co (2.16 Å) bonds per nm², besides 6.7 H···O (1.67 to 1.73 Å) hydrogen bonds, for the two new faces together.", "The slab's two sides differ, so its energy and stress are their means, and any pair of numbers is in the order of the terminations.", "The slab is bare and stoichiometric. A learned potential (PET-OMat) chose its cut.", "The remaining notes are on the crystal's structure and ground state.", "Without a U, the gap in r²SCAN+rVV10 of a compound with moments on an open d shell can be several times too narrow.", "r²SCAN+rVV10 can choose the wrong magnetic order, or give one to a crystal that really has none."], "caution": "Some of these results are doubtful; see the notes after them.", "values": {"mean_surface_energy_J_per_m2": null, "ionisation_energy_eV": null, "electron_affinity_eV": null}, "structure": {"cell": {"a": 9.365, "b": 10.174, "c": 7.109}, "sites": [["N", "2a", 0, 0, -0.012], ["N", "2a", 0, 0, 0.381], ["H", "4c", 0.2205, 0, 0.0072], ["H", "4c", 0.2215, 0, 0.3593], ["H", "4d", 0, 0.2572, 0.3971], ["H", "4d", 0, 0.3777, 0.695], ["H", "8e", 0.1454, 0.2106, 0.7952], ["H", "8e", 0.2378, 0.1594, 0.6172], ["Co", "2a", 0, 0, 0.6846], ["C", "4c", 0.1217, 0, 0.0866], ["C", "4c", 0.1219, 0, 0.2818], ["C", "4d", 0, 0.3509, 0.0479], ["C", "4d", 0, 0.3637, 0.3955], ["C", "4d", 0, 0.4313, 0.2251], ["C", "4d", 0, 0.4318, 0.5644], ["O", "8e", 0.1192, 0.3181, 0.9801], ["O", "8e", 0.1518, 0.1443, 0.6949]], "relaxed_in": "r²SCAN+rVV10", "starting_structure": "a measured one from the Crystallography Open Database", "slab": {"atoms": 234, "thickness_A": 22.7, "surface_cell": {"a": 7.79, "b": 11.71, "gamma": 101.7}}}, "ground_state": {"method": "r²SCAN+rVV10", "program": "dft", "energy_above_hull_meV_per_atom": 151, "magnetic_order": "antiferromagnetic"}, "notes_on_the_results": {"notes": ["As cut, the slab has an electric field inside, from a polar cut or from charge that passes between its sides, and it wasn't relaxed. Another termination of this face needn't have one. Such a field tilts a slab's levels, and makes its energy depend on its thickness. So its figures are unreliable, and none is given as a value.", "The remaining notes are on the crystal's structure and ground state.", "In its magnetic order, a distortion strains the crystal by up to 0.4% and shifts atoms by up to 0.01 Å, which is averaged out in the structure that is given."], "on_the_method": {"known_error": "None applies, since it gives no value."}}, "run_times": {"this_property": ["The learned potential PET-OMat, first guess at the structure, which DFT may not use (78 atoms): 29 s on 4 vCPUs (AMD EPYC).", "The learned potential PET-OMat, screening and relaxations of candidate slabs, 8 runs: from 9 s (at most 96 atoms) to 17 min (at most 200 atoms, 3 faces) on 16 vCPUs, summing to 54 min.", "r²SCAN+rVV10 single point, 16 runs (spin-polarised): from 33 s (78 atoms, 3×3×3 k-mesh) to 20 min (234 atoms, 35 k-points, cell with vacuum) on 16 vCPUs (AMD EPYC), summing to 1.9 h.", "r²SCAN+rVV10 single point with band energies (78 atoms, 12 k-points, bands at 1 k-point, spin-polarised): 34 s on 16 vCPUs (AMD EPYC).", "HSE06 single point with band energies (78 atoms, 12 k-points, bands at 1 k-point, spin-polarised): 98 s on 32 vCPUs (AMD EPYC).", "Together these used 46 vCPU-hours.", "These runs were for 4 cuts of its faces together."]}}